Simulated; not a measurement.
{"formula": "PdPtGa", "space_group": "Pnma", "property": "Bader charges", "method": {"name": "r²SCAN, with Bader's analysis of the density", "program": "our DFT code", "known_error": "In our tests on over 100 crystals, our DFT code's and VASP's mean charges of an element differed by 0.01 e in the median, and by about 0.3 e at most, in perchlorates, where our DFT code's match a calculation with all the electrons."}, "notes": ["A Bader charge is not an oxidation state: in a salt it's usually smaller, and in an alloy it also counts how the atoms share the space.", "Our own script averages the atoms' charges, and gives any maximum of the density on a bond between two like atoms of a non-metal or metalloid to those atoms.", "Electrons between the atoms, as in an electride, count as an atom's unless the density has a maximum there.", "The values leave out spin–orbit coupling."], "structure": {"cell": {"a": 5.606, "b": 4.057, "c": 7.804}, "sites": [["Pd", "4c", 0.0418, 0.25, 0.2028], ["Pt", "4c", 0.1625, 0.25, 0.5664], ["Ga", "4c", 0.2109, 0.25, 0.8896]], "relaxed_in": "r²SCAN", "starting_structure": "a calculated one from the Alexandria database"}, "values": {"mean_charges_e": {"Pd": -0.18, "Pt": -0.65, "Ga": 0.82}, "mean_basin_volumes_Å3": {"Pd": 15.6, "Pt": 18.2, "Ga": 10.6}}, "ground_state": {"method": "r²SCAN", "program": "our DFT code", "energy_above_hull_meV_per_atom": 0, "magnetic_order": "none"}, "run_times": {"this_property": ["Our DFT code, r²SCAN single point with Bader charges (12 atoms, 490 k-points): 50 s on 4 vCPUs (AMD EPYC)."]}}